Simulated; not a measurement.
{"formula": "TiFeIrAl", "space_group": "F-43m", "property": "point defect", "of": {"defect": "Ge on Al's site"}, "method": {"name": "HSE06 supercell at one k-point, with the atoms held where r²SCAN left them after a search in PBEsol, and corrected for its size", "program": "VASP 6.6.1, with our DFT code for the band gap and the permittivities, and pydefect 0.10.1 for the correction"}, "notes": ["Charges from +1 to −1 were calculated, in a supercell of 64 atoms whose images lie 10.3 Å apart. There, at one mean-value k-point, away from Γ, VASP relaxed nine defect structures with PBEsol, and then, with r²SCAN, the best at each charge that the defect held. A relaxation stops, often at its first step in the second functional, once it is predicted to gain under 4 meV more in the first or 8 meV in the second, and that gain is counted. One that runs out of steps may have up to 50 meV left. The size correction (after Kumagai and Oba) uses a static permittivity of 45.", "Only the nearest neighbours are listed, so longer bonds may be left out.", "HSE06 may make the gap of a non-magnetic compound of Fe far too wide, as it does pyrite's by over 1 eV, so levels may lie nearer one edge or both than is given.", "The remaining notes are on the crystal's structure and ground state.", "In an intermetallic compound, boride, carbide or silicide of a transition metal, the gap in r²SCAN can be too wide as well as too narrow."], "caution": "Some of these results are doubtful; see the notes after them.", "values": {"host_band_gap_eV": 1.62, "stable_charges": [1, 0], "transition_levels": [{"charges": "+1/0", "above_valence_band_eV": 0.76, "below_conduction_band_eV": 0.86}]}, "structure": {"cell": {"a": 5.946}, "sites": [["Ti", "4a", 0, 0, 0], ["Fe", "4c", 0.25, 0.25, 0.25], ["Ir", "4d", 0.75, 0.75, 0.75], ["Al", "4b", 0.5, 0.5, 0.5]], "relaxed_in": "r²SCAN", "starting_structure": "a calculated one from the Open Quantum Materials Database"}, "ground_state": {"method": "r²SCAN", "program": "our DFT code", "energy_above_hull_meV_per_atom": 0, "magnetic_order": "none"}, "notes_on_the_results": {"notes": ["VASP then ran HSE06 on two of the defect's structures and on the perfect cell, with the atoms held. Those are the states that were stable in r²SCAN or might become so, and the hybrid hasn't tested any other charge. The valence-band top is the perfect cell's highest level, moved by r²SCAN's step from its k-point to the true top, and the gap of 1.6 eV is HSE06's by our DFT code. These values leave out spin–orbit coupling, which narrows the ground state's gap by 0.02 eV.", "As the Fermi level rises through the gap, the defect's charge goes from +1 to 0. (+1/0) lies 0.76 eV above the valence-band top and 0.86 eV below the conduction-band bottom. No negative state was found to be stable in the gap.", "Counting from the valence-band top, the study from r²SCAN's energies, in the same gap, has (+1/0) shallow, under 0.01 eV from the conduction-band bottom by a hydrogen-like model.", "At a charge of +1, it has 4 Fe at 2.56 Å, 4 Ir at 2.59 Å and 6 Ti at 2.98 Å, where Al had 4 Fe at 2.57 Å, 4 Ir at 2.57 Å and 6 Ti at 2.97 Å. At a charge of 0, with one unpaired electron and 59% of the atoms' spin on two Fe, it has 4 Fe at 2.56 Å, 4 Ir at 2.59 Å and 6 Ti at 2.98 Å, where Al had 4 Fe at 2.57 Å, 4 Ir at 2.57 Å and 6 Ti at 2.97 Å.", "At a charge of −1 the extra electrons spread widely from each of the search's usual starting structures that settled in PBEsol, whose conduction band lies too low. So three distorted starting structures were relaxed again at a k-point where that band lies 0.21 eV higher. None gave a settled structure with those electrons localised in the gap. A DX centre isn't ruled out."], "on_the_method": {"known_error": "Twenty donors' levels were 0.13 eV from measured ones on average, but the eight deeper than 0.1 eV were 0.3 off and the worst 1.2."}}, "run_times": {"this_property": ["Our DFT code, r²SCAN single point (4 atoms, 6×6×6 k-mesh): 3 s on 4 vCPUs (AMD EPYC).", "Our DFT code, HSE06 single point with band energies (4 atoms, 7×7×7 k-mesh, bands at 1 k-point): 18 s on 16 vCPUs (Intel Xeon).", "Our DFT code, r²SCAN single point with band energies (4 atoms, 7×7×7 k-mesh, bands at 4 k-points): 3 s on 4 vCPUs (AMD EPYC).", "Our DFT code, r²SCAN DFPT Γ-point phonons, permittivity and Born charges with their ground state (4 atoms, 9×9×9 k-mesh, 14×14×14 k-mesh for the density and further k-points of its own for the field's response): 46 s on 4 vCPUs (AMD EPYC).", "pydefect, finite-size charge corrections, 8 runs: 1 to 3 s each on 4 vCPUs (AMD EPYC), summing to 16 s.", "Its runs, timed or not, include those on the perfect crystal, and the semilocal search for the defect's structures."]}}